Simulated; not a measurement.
{"fragment": "SiH3N(C(CH3)(NCH3))(CH3)", "formula": "SiC4H12N2", "face": "NiSi₂(111)", "about": "Part of a network of reactions for the thermal atomic layer deposition of NiSi2 on itself. The slab was cut from the crystal at rev-vdW-DF2's lattice (a = 5.437 Å), and is 10.9 Å thick, with its lowest 50% of atoms held and Si outermost. In rev-vdW-DF2 it had the lowest surface energy of 18 endings of 9 low-index faces that aren't polar, each in its smallest cell, at chemical potentials midway between those of the film's equilibria with its two neighbouring solids. In rev-vdW-DF2's tests of this slab with Cl, CO and an adatom, a finer k-mesh than the energies' moved an energy of adsorption by up to 0.02 eV (2.5%), a wider cell (where the site was the same) by 0.009 eV (1.1%), and more held layers by 0.01 eV (1.2%), where the percentages are of those energies' mean size.", "method": "Plane-wave PAW DFT. rev-vdW-DF2 made the structures and vibrations, from starts that learned potentials proposed, and r²SCAN+rVV10, optB88-vdW and RPBE are single points on those structures. optB88-vdW is close kin to rev-vdW-DF2, so their agreement shows little, and RPBE has no dispersion, so it binds large fragments too weakly. A star marks what is adsorbed. Each fragment is alone in its cell on a clean face, where a film that grows is crowded and rough. Energies are electronic, with no zero-point energy unless they say so. The slab is Ni36Si72, with its lowest 54 atoms held, in a cell of 1.15 nm² by 27.5 Å, with a dipole correction. Its k-mesh is 2×2 shifted for structures and 3×3 shifted for energies, which are extrapolated from a Gaussian smearing of 0.2 eV. Each energy had a search for lower electronic states. rev-vdW-DF2's also tested for a magnet, and the other methods have spin only where it found one. Free molecules and solids were relaxed in rev-vdW-DF2 too, in cells and meshes of their own, and each method has one cutoff for them and the slab. Atoms count as bonded within 1.22 times the sum of their covalent radii plus 0.1 Å, and hollows of different stacking aren't told apart. Wavenumbers are with the slab held still, so by the reduced mass the stretch of a bond to one of its atoms is too low, by up to about half where that atom is much the lighter.", "search": "The learned potential PET-MAD relaxed 112 starts, which were made by bringing the free molecule down onto the face, so a form that lies behind a barrier isn't among them. It then tried 96 changes to the lowest. Another learned potential relaxed 144 more starts. DFT relaxed 3 of the proposed structures.", "known_errors": ["Against 9 binding energies of H, O and small molecules on Ru, Rh and Ir, derived from measurements, the mean absolute error was 0.33 eV (29% of the mean size) in rev-vdW-DF2, 0.49 (43%) in r²SCAN+rVV10, 0.33 (29%) in optB88-vdW and 0.29 (25%) in RPBE. In rev-vdW-DF2, all of them were too strong. RPBE's error is mostly that of NH₃ and two alkanes, which it binds too weakly or not at all. In rev-vdW-DF2, 7 differences between them of over 0.2 eV (0.61 on average) were 25% off, and 100% had the right sign. So rev-vdW-DF2 missed our pass mark (0.2 eV and 25%, with differences under 50% off and 85% right in sign). Trends between faces are barely tested. No measured case had a halogen, a precursor or a large ligand, or was on Mo or a compound.", "A random 75 early fragments were searched again, about three times as hard and from another seed. In rev-vdW-DF2 that found a state over 0.1 eV lower (3% of a mean formation energy) in 6 of them, by at most 0.8 eV. The larger ones among them had had about 50 to 65 starts on PET-MAD, where later ones have 112."], "first_starts_that_became_something_else_on_PET-MAD": {"[CH3][N]1[SiH3]2[N]([CH3])[C]12[CH3]*": 16, "cyclo[C(CH3)N(CH3)SiH3N(CH3)]*": 4}, "adsorption_energy_eV": {"reaction": "SiH3N(C(CH3)(NCH3))(CH3)(g) → SiH3N(C(CH3)(NCH3))(CH3)*", "rev-vdW-DF2": -1.09, "r²SCAN+rVV10": -1.21, "optB88-vdW": -1.17, "RPBE": 0.34, "range": "1.55 eV, 163% of their mean size (0.12 eV without RPBE)", "signs": "differ, but only by RPBE's"}, "formation_energy_eV": {"reaction": "4 CH4(g) + 2 NH3(g) + SiH4(g) → SiH3N(C(CH3)(NCH3))(CH3)* + 7 H2(g)", "rev-vdW-DF2": 3.18, "r²SCAN+rVV10": 3.67, "optB88-vdW": 3.01, "RPBE": 5.61, "range": "2.60 eV, 67% of their mean size (0.66 eV without RPBE)", "signs": "agree"}, "desorption": {"about": "Whole, by detailed balance with an ideal gas, assuming that every collision sticks with no barrier, on 15 sites a nm². It may react sooner. The adsorbate's atoms vibrate harmonically on a rigid slab, with imaginary modes and those under 50 cm⁻¹ raised to that, which understates the entropy of what is loosely bound.", "°C": [200, 300, 400], "rev-vdW-DF2_zero_point_change_on_adsorbing_eV": 0.03, "free_energy_of_adsorption_at_10_Pa_eV": {"rev-vdW-DF2": [0.4, 0.7, 1.0], "r²SCAN+rVV10": [0.28, 0.59, 0.88], "optB88-vdW": [0.32, 0.62, 0.92]}, "log10_rate_constant_per_s": {"rev-vdW-DF2": [8.1, 10.0, 11.3], "r²SCAN+rVV10": [6.9, 9.0, 10.4], "optB88-vdW": [7.3, 9.3, 10.7], "range": [1.2, 1.0, 0.9]}, "unbound_at_this_structure_or_too_weakly_bound_for_a_rate_in": ["RPBE"]}, "in_rev-vdW-DF2": {"bonded": "N to 1 Si", "bonds_to_the_slab_Å": {"N5–Si(s)": [1.92]}, "own_bonds_Å": {"C1–N5": 1.47, "N5–C6": 1.36, "C6–C7": 1.49, "C6–N11": 1.33, "N11–C12": 1.47, "N11–Si16": 1.8, "Si16–H17": 1.48, "Si16–H18": 1.5, "Si16–H19": 1.49}, "bader_charge_e": -0.18, "bader_charges_e": {"C1": 0.3, "N5": -1.34, "C6": 0.97, "C7": 0.0, "N11": -1.44, "C12": 0.31, "Si16": 2.7}, "work_function_eV": {"clean": 4.74, "with_it": 3.37}, "largest_move_of_a_slab_atom_Å": 0.14, "wavenumbers_cm-1": "54 64 71 89 104 110 132 150 179 221 230 255 277 289 334 340 452 496 554 589 652 673 823 863 888 904 957 989 1025 1089 1091 1112 1130 1163 1325 1352 1371 1400 1404 1413 1430 1438 1439 1446 1503 2120 2140 2174 2907 2913 2916 2956 2977 2985 2995 3043 3057", "poses_and_their_eV_above_it_on_the_structures_mesh": [["N to 1 Si", 0.0], ["N to 1 Si", 0.05]], "structure_Å": "C1 0.00 0.00 2.58; H2 -0.09 -0.23 3.65; H3 0.72 0.82 2.43; H4 0.38 -0.89 2.07; N5 -1.34 0.30 2.04; C6 -2.03 1.29 2.66; C7 -1.35 2.51 3.20; H8 -0.60 2.87 2.48; H9 -2.06 3.32 3.41; H10 -0.83 2.26 4.13; N11 -3.34 1.06 2.84; C12 -4.28 2.11 3.23; H13 -5.30 1.73 3.09; H14 -4.15 2.39 4.29; H15 -4.15 3.00 2.59; Si16 -3.78 -0.69 2.90; H17 -3.57 -1.52 1.69; H18 -2.93 -1.22 4.02; H19 -5.21 -0.66 3.32; Si(s) -1.46 0.12 0.13"}, "run_times": ["a search for a fragment's poses with the learned potential PET-MAD (127 atoms): 1,330 s on 16 vCPUs (AMD EPYC).", "relaxations with a learned potential, and not DFT (127 atoms): 44 s on one shared H100.", "rev-vdW-DF2 relaxation of a slab, 4 runs (108 to 127 atoms): 33 to 796 s each on 16 vCPUs (AMD EPYC, Intel Xeon).", "rev-vdW-DF2 single point on a slab, with a search for lower electronic states, 3 runs (108 to 127 atoms): 26 to 542 s each on 16 vCPUs (AMD EPYC, Intel Xeon).", "r²SCAN+rVV10 single point on a slab, with a search for lower electronic states, 2 runs (108 to 127 atoms): 128 to 284 s each on 16 vCPUs (AMD EPYC, Intel Xeon).", "optB88-vdW single point on a slab, with a search for lower electronic states, 2 runs (108 to 127 atoms): 47 to 153 s each on 16 vCPUs (AMD EPYC, Intel Xeon).", "RPBE single point on a slab, with a search for lower electronic states, 2 runs (108 to 127 atoms): 44 to 45 s each on 16 vCPUs (AMD EPYC).", "rev-vdW-DF2 force constants of an adsorbate by finite differences in the DFT code, 4 runs (127 atoms): 282 to 1,003 s each on 16 vCPUs (AMD EPYC, Intel Xeon)."]}